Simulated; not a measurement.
{"formula": "Cs2Ac2ZrSe6", "space_group": "C2/m", "property": "point defect", "of": {"defect": "Mg on Ac's site"}, "method": {"name": "r²SCAN+rVV10 supercell at one k-point, searched from several starting structures in PBEsol, corrected for its size, and set against HSE06's band edges", "program": "VASP 6.6.1, with our DFT code for the band edges and the permittivity, and pydefect 0.10.1 for the correction", "known_error": "Twenty-four acceptors' levels were 0.26 eV from measured ones on average, and mostly too deep, and localised holes were up to 0.8 eV too deep; formation energies were 0.5 eV off for Schottky and Frenkel pairs, nearly all in halides, and a like calculation of neutral oxygen vacancies was 0.8 eV off."}, "notes": ["Charges from +3 to −1 were calculated, in a supercell of 55 atoms whose images lie 12.9 Å apart. There, at one mean-value k-point, away from Γ, VASP relaxed 15 defect structures with PBEsol, and then, with r²SCAN+rVV10, the best at each charge that the defect held. A relaxation stops, often at its first step in the second functional, once it is predicted to gain under 4 meV more in the first or 8 meV in the second, and that gain is counted. One that runs out of steps may have up to 50 meV left. The size correction (after Kumagai and Oba) uses a static permittivity of 6.8 to 16.9 by axis.", "The remaining notes are on the crystal's structure and ground state.", "The gap in r²SCAN+rVV10 is typically 20 to 30% too narrow, by our tests.", "With spin–orbit coupling a gap in r²SCAN+rVV10 is usually too narrow, so it needn't be nearer the real one than the gap without."], "caution": "Some of these results are doubtful; see the notes after them.", "structure": {"cell": {"a": 7.598, "b": 12.943, "c": 8.81, "beta": 107.26}, "sites": [["Cs", "4g", 0, 0.174, 0], ["Ac", "4h", 0, 0.334, 0.5], ["Zr", "2c", 0, 0, 0.5], ["Se", "4i", 0.2288, 0, 0.3124], ["Se", "8j", 0.2149, 0.149, 0.6884]], "relaxed_in": "r²SCAN+rVV10", "starting_structure": "a calculated one from the Alexandria database"}, "values": {"host_band_gap_eV": 2.68, "stable_charges": [3, 1, 0, -1], "transition_levels": [{"charges": "+3/+1", "above_valence_band_eV": 0.3, "below_conduction_band_eV": 2.38}, {"charges": "+1/0", "above_valence_band_eV": null, "below_conduction_band_eV": null}, {"charges": "0/-1", "above_valence_band_eV": 1.06, "below_conduction_band_eV": 1.62, "kind": "hole localised at the defect"}], "formation_energy_with_fermi_level_at_valence_band_top_eV": {"+3": -0.22, "+2": 0.18, "+1": 0.38, "0": 0.96, "-1": 2.02}, "formation_energy_with_fermi_level_in_mid_gap_eV": 0.68, "growth_for_these_energies": {"favours_the_defect": "most", "chemical_potentials_from_elements_at_0_K_eV": {"Mg": -2.52, "Ac": -5.29}, "in_equilibrium_with": ["the phases into which the crystal would decompose, in its place", "solid CsAcSe₂ from Alexandria", "solid Ac₂ZrSe₅ (structure by analogy)", "solid Cs₂ZrSe₃ from the Materials Project", "solid AcSe₂ (structure by analogy)", "solid Cs₂Mg₃Se₄ (structure by analogy)"]}, "unpaired_electrons": {"+3": 0, "+1": 0, "0": 1, "-1": 0}, "capture_of_a_carrier": {"charge_before": 0, "captures": "electron", "zero_phonon_line_eV": 1.62, "relaxation_energy_eV": 0.92, "mean_phonon_energy_meV": 19, "huang_rhys_factor": 47.9, "classical_barrier_to_nonradiative_capture_eV": 0.13, "emission_peak_if_radiative_eV": 0.69, "emission_width_at_300_K_eV": 0.53}}, "ground_state": {"method": "r²SCAN+rVV10", "program": "our DFT code", "energy_above_hull_meV_per_atom": 68, "magnetic_order": "none"}, "notes_on_the_results": {"notes": ["Aligned by the mean electrostatic potential, HSE06's valence-band top lies 0.27 eV below r²SCAN+rVV10's, and its conduction-band bottom 0.23 eV above r²SCAN+rVV10's, whose gap is 2.18 eV with the supercell's settings. These values leave out spin–orbit coupling, which narrows the ground state's gap by 0.14 eV. Unless it is said below, a deep level stays put while those edges move, so its depth changes by that edge's shift.", "The level (+3/+1) takes more than one electron at once (negative U), and there the charge +2 lies 0.10 eV higher. The level (+1/0) isn't settled, since if the localised hole comes out too deep, it comes out too near the valence band. The crossing (+1/−1) doesn't depend on that, and lies 0.82 eV above the valence-band top. At the level (0/−1) the hole is localised on a pair of Se that were 3.67 Å apart. Its energy is taken from the orbital that it empties, in the distorted cell with that orbital filled, since r²SCAN would spread it out, and moves with the valence-band top from r²SCAN to HSE06.", "At a charge of −1, it has 6 Se at 2.83 to 3.02 Å, where Ac had 6 Se at 3.10 Å. At a charge of +1, it has 6 Se at 2.65 to 2.96 Å, where Ac had 6 Se at 3.10 Å, and lies 0.5 Å off the site, and 2 Se atoms have moved 0.8 Å towards the defect's site, and two Se have formed a bond of 2.41 Å. At a charge of +3, it has 6 Se at 2.53 to 3.23 Å, where Ac had 6 Se at 3.10 Å, and lies 0.8 Å off the site, and 4 Se atoms have moved 0.7 to 0.9 Å towards the defect's site, and two Se have formed a bond of 2.41 Å. At a charge of 0 the defect has the localised hole. It is shared by two Se, which close from 3.67 to 3.07 Å and hold 43% of its orbital each.", "These energies put the crystal 68 meV per atom above its competing phases of other formulas, so it is taken as level with them, which narrows the chemical potentials' range or fixes them.", "At a charge of 0 the defect can capture an electron from the conduction-band bottom, which frees 1.62 eV. The atoms then move, by 5.6 amu^½ Å in mass-weighted distance, and give 0.92 eV to phonons, so the emission peaks at 0.69 eV. Of that relaxation, 0.19 eV is the correction for the cell's size, mostly for the ions' polarisation beyond it. The motion and its forces are only those within the cell. By the forces that set off that motion, the phonons' mean energy is 19 meV, and so the Huang–Rhys factor is 48. That makes the band 0.31 eV wide at half its height in the cold, and 0.53 eV at 300 K. The two states' parabolas cross 0.13 eV up, which is the classical barrier to capture without light. Any error in HSE06's gap passes into these energies. Stiff modes rule the phonons' mean energy, so the Huang–Rhys factor is a lower bound. In our tests in GaN, this method's emission peaks were 0.15 to 0.9 eV too low.", "That near the valence-band top, and at so high a charge, (+3/+1) may not lie in the gap at all, given the error of the correction for the cell's size.", "By this method a hole also traps itself in the perfect crystal, by 0.20 eV, so no more than the rest of its depth binds it to the defect.", "These numbers aren't settled, and are only for information. Counted from the valence-band top, the runs put the level (+1/0) at 0.58 eV.", "With the Fermi level less than 0.07 eV above the valence-band top, or less than 0.66 eV below the conduction-band bottom, its energy is below zero, so it would form until it had pushed the Fermi level back. No growth is in equilibrium with so unstable a crystal. Its own atoms' chemical potentials are on average 0.07 eV higher than those that are used, and one element's may be many times that, which would shift the formation energies, but not the levels.", "By this method, the last hole at a charge of +3 is bound hardly more deeply, if at all, than one that traps itself in the perfect crystal, which gains 0.20 eV with its self-interaction avoided. So it may belong or pass to the host, and that charge may not be stable. The charge 0 is stable by only 0.24 eV, which is within this method's error, so it may not be stable at all. This Mg has no valence electron left to give once the defect's charge is −1, so at +1 and +3 the further holes are on the host's atoms. Only the nearest neighbours are listed, so longer bonds may be left out. HSE06 often makes so wide a gap too narrow, by a few tenths of an eV or, in the widest, by over 2 eV, so levels may lie further from one edge or both than is given, and one just inside the true gap may be missed. The edges' error also passes into the formation energies of charged states, and of those with a shallow or localised carrier."]}, "run_times": {"this_property": ["Our DFT code, r²SCAN single point, 2 runs (11 atoms): 26 s (3×3×3 k-mesh) and 26 s (100 k-points) on 4 vCPUs.", "Our DFT code, r²SCAN single point with band energies (11 atoms, 3×3×3 k-mesh, bands at 77 k-points): 9 s on 16 vCPUs (AMD EPYC).", "Our DFT code, r²SCAN single point with band energies, 2 runs (11 atoms): 16 s (3×3×3 k-mesh, bands at 10 k-points) and 47 s (48 k-points, bands at 4 k-points) on 4 vCPUs.", "Our DFT code, HSE06 single point with band energies (11 atoms, 3×3×3 k-mesh, bands at 3 k-points): 99 s on 32 vCPUs (AMD EPYC).", "Our DFT code, r²SCAN DFPT Γ-point phonons, permittivity and Born charges with their ground state (11 atoms, 45 k-points, 144-point k-mesh for the field's response in a reduced basis): 19 min on 16 vCPUs (Intel Xeon).", "pydefect, finite-size charge corrections, 24 runs: 2 to 3 s each on 4 vCPUs, summing to 53 s.", "Its runs, timed or not, include those on the perfect crystal, and any on an element, but not those behind its hull of competing phases."]}}